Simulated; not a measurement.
{"formula": "Sc12Co6Te", "space_group": "Im-3", "property": "magnetocrystalline anisotropy and orbital moments", "method": {"name": "r²SCAN with spin–orbit coupling, by second variation with a local stand-in for r²SCAN's exchange–correlation kernel in the spins' response", "program": "dft", "known_error": "We haven't tested its orbital moments against measurements."}, "notes": ["Orbital moments are means over a site's atoms, within atomic spheres, in second variation, and positive where parallel to the atom's spin.", "The finest k-mesh has 125 points, with 198 empty bands and a smearing of 0.1 eV.", "The remaining notes are on the crystal's structure and ground state.", "r²SCAN can give a metal moments that are too large, or that the real one lacks, and can choose the wrong order."], "structure": {"cell": {"a": 9.003}, "sites": [["Sc", "24g", 0, 0.2012, 0.3007], ["Co", "12e", 0.1192, 0, 0.5], ["Te", "2a", 0, 0, 0]], "relaxed_in": "r²SCAN", "starting_structure": "a calculated one from the Alexandria database"}, "values": {"anisotropy_constant_MJ_per_m3": null, "orbital_moments_μB": {"spins along a": {"Co": 0.022}}}, "ground_state": {"method": "r²SCAN", "program": "dft", "energy_above_hull_meV_per_atom": 53, "magnetic_order": "ferromagnetic"}, "notes_on_the_results": {"notes": ["Spin–orbit coupling is added to the collinear state by second variation. In r²SCAN the spin moments within atomic spheres are Sc −0.08, Co 0.59 μB.", "The crystal and its order are cubic, so to second order in the coupling no direction is favoured. The fourth-order constant that is left isn't calculated. In a metal it is usually some hundredths of a MJ/m³, but can be much more where an atom has a large orbital moment."]}, "run_times": {"this_property": ["r²SCAN single point with force-theorem magnetic anisotropy (19 atoms, 5×5×5 k-mesh, spin-polarised): 1.8 min on 16 vCPUs (Intel Xeon)."]}}